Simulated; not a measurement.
{"formula": "Sr7Hf(BO3)6", "space_group": "R-3", "property": "point defect", "of": {"defect": "Be on B's site"}, "method": {"name": "HSE06 supercell at one k-point, with the atoms held where r²SCAN left them after a search in PBEsol, and corrected for its size", "program": "VASP 6.6.1, with our DFT code for the band gap and the permittivities, and pydefect 0.10.1 for the correction"}, "notes": ["Charges from +1 to −1 were calculated, in a supercell of 64 atoms whose images lie 9.6 Å apart. There, at one mean-value k-point, away from Γ, VASP relaxed nine defect structures with PBEsol, and then, with r²SCAN, the best at each charge that the defect held. A relaxation stops, often at its first step in the second functional, once it is predicted to gain under 4 meV more in the first or 8 meV in the second, and that gain is counted. One that runs out of steps may have up to 50 meV left. The size correction (after Kumagai and Oba) uses a static permittivity of 10.5 to 11.1 by axis.", "VASP then ran HSE06 on three of the defect's structures and on the perfect cell, with the atoms held. Those are the states that were stable in r²SCAN or might become so, and the hybrid hasn't tested any other charge. The valence-band top is the perfect cell's highest level, moved by r²SCAN's step from its k-point to the true top, and the gap of 6.1 eV is HSE06's by our DFT code. These values leave out spin–orbit coupling, which hardly changes the ground state's gap.", "This Be has no valence electron left to give once the defect's charge is −1, so at +1 the further holes are on the host's atoms. Only the nearest neighbours are listed, so longer bonds may be left out.", "The remaining notes are on the crystal's structure and ground state.", "The gap in r²SCAN is typically 20 to 30% too narrow, by our tests."], "caution": "Some of these results are doubtful; see the notes after them.", "structure": {"cell": {"a": 12.497, "c": 9.413}, "sites": [["Sr", "3a", 0, 0, 0], ["Sr", "18f", 0.0406, 0.4628, 0.316], ["Hf", "3b", 0, 0, 0.5], ["B", "18f", 0.0553, 0.1988, 0.2429], ["O", "18f", 0.0067, 0.7428, 0.7992], ["O", "18f", 0.0399, 0.1561, 0.3844], ["O", "18f", 0.0475, 0.8669, 0.1581]], "relaxed_in": "r²SCAN", "starting_structure": "a calculated one from the Materials Cloud three-dimensional crystals database, as copied in the data set Massive Atomic Diversity"}, "values": {"host_band_gap_eV": 6.12, "stable_charges": [1, 0, -1], "transition_levels": [{"charges": "+1/0", "above_valence_band_eV": 0.92, "below_conduction_band_eV": 5.21}, {"charges": "0/-1", "above_valence_band_eV": 1.38, "below_conduction_band_eV": 4.74}]}, "ground_state": {"method": "r²SCAN", "program": "our DFT code", "energy_above_hull_meV_per_atom": 0, "magnetic_order": "none"}, "notes_on_the_results": {"notes": ["As the Fermi level rises through the gap, the defect's charge goes from +1 to 0, then −1. (+1/0) lies 0.92 eV above the valence-band top and 5.21 eV below the conduction-band bottom. (0/−1) lies 1.38 eV above the valence-band top and 4.74 eV below the conduction-band bottom.", "Counting from the valence-band top, the study from r²SCAN's energies, in the same gap, has (+1/0) at 0.64 eV; (0/−1) at 1.49 eV.", "At a charge of −1, it has 3 O at 1.51 to 1.57 Å, where B had 3 O at 1.36 to 1.41 Å. At a charge of 0, with one unpaired electron and 93% of the atoms' spin on two O, it has 3 O at 1.50 Å, where B had 3 O at 1.36 to 1.41 Å. At a charge of +1, it has 3 O at 1.42 to 1.52 Å, where B had 3 O at 1.36 to 1.41 Å, and one O atom has moved 0.7 Å off its site, and two O have formed a bond of 1.57 Å.", "In the study in r²SCAN, the last hole at a charge of +1 is bound hardly more deeply, if at all, than one that traps itself in the perfect crystal, which gains 1.04 eV with its self-interaction avoided. So it may belong or pass to the host, and that charge may not be stable. HSE06 often makes so wide a gap too narrow, by a few tenths of an eV or, in the widest, by over 2 eV, so levels may lie further from one edge or both than is given, and one just inside the true gap may be missed."], "on_the_method": {"known_error": "Only two deep acceptors' levels were checked, which were 0.06 and 0.13 eV deeper than measured."}}, "run_times": {"this_property": ["Our DFT code, HSE06 single point with band energies (32 atoms, 3×3×3 k-mesh, bands at 1 k-point): 1.9 min on 16 vCPUs (AMD EPYC).", "Our DFT code, r²SCAN single point with band energies (32 atoms, 54 k-points, bands at 4 k-points): 10 s on 16 vCPUs (AMD EPYC).", "Our DFT code, r²SCAN DFPT Γ-point phonons, permittivity and Born charges with their ground state (32 atoms, 3×3×3 k-mesh, further k-points of its own for the field's response): 76 s on 16 vCPUs (AMD EPYC).", "pydefect, finite-size charge corrections, 10 runs: 2 to 3 s each on 4 vCPUs (AMD EPYC), summing to 29 s.", "Its runs, timed or not, include those on the perfect crystal, and the semilocal search for the defect's structures."]}}